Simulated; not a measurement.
{"formula": "Hf2Ni3Si4", "space_group": "Cmce", "property": "Bader charges", "method": {"name": "r²SCAN, with Bader's analysis of the density", "program": "our DFT code", "known_error": "In our tests on over 100 crystals, our DFT code's and VASP's mean charges of an element differed by 0.01 e in the median, and by about 0.3 e at most, in perchlorates, where our DFT code's match a calculation with all the electrons."}, "notes": ["Sites are numbered by element in the order of the structure's list, and are given only where an element's atoms differ by 0.05 e or more.", "A Bader charge is not an oxidation state: in a salt it's usually smaller, and in an alloy it also counts how the atoms share the space.", "Our own script averages the atoms' charges, and gives any maximum of the density on a bond between two like atoms of a non-metal or metalloid to those atoms.", "Electrons between the atoms, as in an electride, count as an atom's unless the density has a maximum there.", "The values leave out spin–orbit coupling."], "structure": {"cell": {"a": 5.15, "b": 13.583, "c": 6.825}, "sites": [["Hf", "8f", 0, 0.1038, 0.4017], ["Ni", "4a", 0, 0, 0], ["Ni", "8e", 0.25, 0.2709, 0.25], ["Si", "8e", 0.25, 0.4381, 0.25], ["Si", "8f", 0, 0.1815, 0.022]], "relaxed_in": "r²SCAN", "starting_structure": "a calculated one from the Materials Project"}, "values": {"mean_charges_e": {"Hf": 1.55, "Ni": -0.73, "Si": -0.22}, "charges_of_unlike_sites_e": {"Ni1": -0.8, "Ni2": -0.7, "Si1": -0.32, "Si2": -0.13}, "mean_basin_volumes_Å3": {"Hf": 13.1, "Ni": 12.7, "Si": 13.8}}, "ground_state": {"method": "r²SCAN", "program": "our DFT code", "energy_above_hull_meV_per_atom": 0, "magnetic_order": "none"}, "run_times": {"this_property": ["Our DFT code, r²SCAN single point with Bader charges (18 atoms, 360 k-points): 27 s on 16 vCPUs (AMD EPYC)."]}}